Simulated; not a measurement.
{"formula": "BaGa2Te2S2", "space_group": "Cccm", "property": "refractive index and optical absorption", "method": {"name": "r²SCAN+rVV10 by independent particles, moved to HSE06's gap, without excitons, local fields, phonons or spin–orbit coupling", "program": "dft", "known_error": "In our tests on 54 crystals with direct gaps over 1.2 eV, it missed the refractive index measured below the gap by 3% on average, while Abbe numbers were about a quarter too high, and absorption near the edge was often only half the measured."}, "notes": ["If p, d or f levels of Te form a band edge, spin–orbit coupling mixes them, which can brighten a weak or forbidden transition, though not one that parity forbids, and can shrink the spread between polarisations.", "The onsets share the error of HSE06's gap. In our tests on 150 semiconductors to which it gave 1 to 4 eV, HSE06 missed the measured gap by 0.3 eV on average, and was up to about 1 eV too narrow in ionic ones.", "Coordinates of k are in the reciprocal axes of the conventional cell.", "The remaining notes are on the crystal's structure and ground state.", "The gap in r²SCAN+rVV10 is typically 20 to 30% too narrow, by our tests."], "values": {"refractive_index_at_long_wavelengths": 2.46, "electronic_permittivity": 6.04, "refractive_index_at_589_nm": 2.66, "refractive_index_at_589_nm_by_polarisation": {"along a": 2.78, "along b": 2.34, "along c": 2.84}, "birefringence_at_long_wavelengths": 0.342, "birefringence_at_589_nm": 0.507, "abbe_number": null, "onset_of_direct_absorption_at_1_per_μm_eV": 2.79, "onset_above_band_gap_eV": 0.63, "onset_of_direct_absorption_at_10_per_μm_eV": 2.86, "direct_absorption_at_589_nm_per_μm": 0, "efficiency_of_an_ideal_solar_cell_0.5_μm_thick_by_direct_absorption_percent": 5.7}, "structure": {"cell": {"a": 6.458, "b": 11.699, "c": 11.446}, "sites": [["Ba", "4a", 0, 0, 0.25], ["Ga", "8l", 0.0193, 0.2616, 0], ["Te", "8k", 0.25, 0.25, 0.3288], ["S", "8l", 0.2288, 0.1003, 0]], "relaxed_in": "r²SCAN+rVV10", "starting_structure": "a calculated one, made by putting other elements into a structure from the Materials Project or the Crystallography Open Database and relaxing it with the learned potential PET-OMat"}, "ground_state": {"method": "r²SCAN+rVV10", "program": "dft", "energy_above_hull_meV_per_atom": 49, "magnetic_order": "none"}, "notes_on_the_results": {"notes": ["Every transition is moved up by 0.56 eV, which makes the least direct gap 2.23 eV, as in HSE06. The band gap in HSE06 is 2.15 eV, and without phonons nothing is absorbed between the two.", "The transition across r²SCAN+rVV10's least direct gap, at the zone-boundary point k = (0, 1, 0), is forbidden or nearly so: its Kane energy 2|p|²/m is under 0.01 eV. The first transition at that point whose mean Kane energy is 1 eV or more lies 1.22 eV higher.", "Direct absorption that is under 1 per μm, but can still matter in a thick piece, begins at the least direct gap of 2.23 eV.", "Some polarisation reaches 1 per μm at 2.77 eV, and at 3.47 eV all of them do, a spread of 0.70 eV. By axis, it is first reached at 3.04 eV along a, 3.47 eV along b and 2.77 eV along c.", "Up to 9 eV, the mean ε₂, smoothed, has peaks of 7.1 at 4.4 eV and 10 at 6.4 eV.", "The mean index rises by 0.2278 from 656 to 486 nm, for an Abbe number of 7.3, which doesn't count, since the crystal absorbs at or near those wavelengths.", "Sunlight (AM1.5G) offers 11.4 mA/cm² above the band gap of 2.15 eV, of which a film 500 nm thick on a mirror, with no reflection at its front, absorbs 3.4 by direct transitions. With only the radiative loss of a perfect absorber with that gap, a film's efficiency would be 5.7%.", "Spin–orbit coupling, which is left out, narrows the band gap by 0.07 eV, but hardly changes the least direct one."]}, "run_times": {"this_property": ["HSE06 single point with band energies (14 atoms, 24 k-points, bands at 5 k-points): 29 s on 16 vCPUs (AMD EPYC).", "r²SCAN+rVV10 single point with independent-particle optics, 2 runs (14 atoms, 48 k-points): 1.9 min (1 k-point for the optics, 37 empty bands) and 19 min (86 empty bands) on 4 vCPUs (AMD EPYC).", "Together these used 91 vCPU-minutes."]}}